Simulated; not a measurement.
{"formula": "Cu2B2SeS3", "space_group": "C2", "property": "band gap under pressure", "method": {"name": "r²SCAN, from cells of slightly less and more volume with the shape and atoms relaxed, at 0 K", "program": "dft", "known_error": "In our tests of r²SCAN on nine mostly stiff crystals without moments, the gap's dE/d ln V was on average 1.0 eV from the measured one and its dE/dP 7 meV per GPa, though a soft crystal's error per GPa can be many times that."}, "notes": ["The remaining notes are on the crystal's structure and ground state.", "r²SCAN puts Cu's and Ag's filled d levels too high, so such a compound's gap is typically 0.6 to 1.1 eV too narrow, and can close."], "structure": {"cell": {"a": 10.436, "b": 5.014, "c": 5.116, "beta": 118.37}, "sites": [["Cu", "4c", 0.1335, 0, 0.8728], ["B", "4c", 0.1283, 0.5226, 0.3879], ["Se", "2a", 0, 0.3104, 0], ["S", "2b", 0, 0.7168, 0.5], ["S", "4c", 0.2499, 0.7674, 0.3059]], "relaxed_in": "r²SCAN", "starting_structure": "a calculated one from the Open Quantum Materials Database"}, "values": {"gap_slope_with_pressure_meV_per_GPa": -15.7, "gap_slope_with_log_volume_eV": 1.81, "least_direct_gap_slope_with_log_volume_eV": 1.81, "hydrostatic_bulk_modulus_GPa": 116}, "ground_state": {"method": "r²SCAN", "program": "dft", "energy_above_hull_meV_per_atom": 21, "band_gap_eV": 1.8, "magnetic_order": "none"}, "notes_on_the_results": {"notes": ["With 2% less and more volume (steps of 0.02 in ln V), and the shape and atoms relaxed, the pressure changes by +2.42 and −2.21 GPa, which is a bulk modulus of 116 GPa. Each 1% of volume changes a by 0.33%, b by 0.35% and c by 0.32%, and the angles too.", "The r²SCAN gap changes by −37 meV when squeezed and by +36 meV when stretched, so dE/d ln V is 1.81 eV and dE/dP is −15.7 meV per GPa.", "The gap stays direct, so the least direct gap has nearly the same slope."]}, "run_times": {"this_property": ["r²SCAN relaxation in a fixed cell, 7 runs (8 atoms, 320 k-points): from 7 s (1 step) to 18 s (5 steps) on 16 vCPUs (AMD EPYC), summing to 88 s.", "r²SCAN single point with band energies, 3 runs (8 atoms, 75 k-points): from 8 s to 12 s (both of those: bands at 65 k-points) on 4 vCPUs (AMD EPYC), summing to 32 s.", "Together these used 26 vCPU-minutes."]}}